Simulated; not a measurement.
{"formula": "Li3PuSe3", "space_group": "R-3", "property": "magnetic ordering temperature, exchange couplings and magnons", "method": {"name": "r²SCAN fit to collinear orders' energies, with a classical Monte Carlo", "program": "The DFT code and UppASD 6.0.2", "known_error": "Our tests had too few crystals with such spins to give its error."}, "notes": ["These values belong to the calculated collinear order, which may well not be the real one, and another order would have others.", "The couplings are from the energies of collinear orders, with the relaxed crystal held. 13 runs were made, in cells of up to 28 atoms. The k-meshes have 32 to 64 points. The order's distortion, which is averaged out of the structure, is left out of these runs too. It lowers the calculated order, so the model can understate that order's stability and its ordering temperature.", "The Curie–Weiss temperature is much rougher than an ordering temperature, and can have the wrong sign where couplings compete.", "With the same couplings, quantum spins S would have mean-field and Curie–Weiss temperatures (S + 1)/S times as large as these classical ones.", "The remaining notes are on the crystal's structure and ground state.", "A partly filled 5f shell has several states in r²SCAN, and a calculation can end in one that is up to 0.1 eV per atom above the lowest, with another gap and another ranking of the magnetic orders.", "r²SCAN puts the filled 5f levels of plutonium too high and the empty ones too low, so the real gap may be much wider than r²SCAN's.", "With spin–orbit coupling a gap in r²SCAN is usually too narrow, so it needn't be nearer the real one than the gap without.", "r²SCAN can choose the wrong magnetic order, or give one to a crystal that really has none."], "caution": "Some of these results are doubtful; see the notes after them.", "values": {"neel_temperature_K": null}, "structure": {"cell": {"a": 7.39, "c": 20.487}, "sites": [["Li", "18f", 0.0086, 0.309, 0.1219], ["Pu", "6c", 0, 0, 0.3338], ["Se", "18f", 0.0037, 0.3609, 0.9157]], "relaxed_in": "r²SCAN", "starting_structure": "a calculated one from the Alexandria database"}, "ground_state": {"method": "r²SCAN", "program": "dft", "energy_above_hull_meV_per_atom": 16, "magnetic_order": "antiferromagnetic"}, "notes_on_the_results": {"notes": ["The fit is too poor for any of the figures below to be given as a value. Such a misfit comes from couplings of more than two spins, from orbitals that are filled differently in different orders, or from longer couplings than could be fitted.", "They are fitted to E = −Σ J e·e over pairs of unit vectors, so a positive J favours parallel spins. There are 6 couplings, out to 8.5 Å, which take in those of longer bonds. Of the couplings, 3 are too small to tell from none, and taken as none. The fit misses the energies by 17 meV per spin, where those energies span 130 meV per spin. The spins are Pu 5.0 μB, by the orders' net moments. Spin–orbit coupling is left out, and the functional describes the f moments of Pu badly, so what follows may be far from the truth.", "The chief couplings in meV, each with the first atom's number of such neighbours and how their spins lie: Pu–Pu +23.0 (3 at 4.27 Å, 67% opposed), −11.1 (6 at 7.39 Å, 67% opposed), +10.2 (3 at 8.53 Å, parallel).", "All of one atom's couplings add up to: Pu +29.6 meV. In such a sum each counts as positive where it favours this order. In the model, parallel spins lie 1.6 meV per spin below this order, with the structure held.", "Cooled in UppASD, the model ends in a spiral or canted state, 2.8 meV per spin below this order. That gain is 16.0% of the cooled state's energy. In that state the Pu–Pu pairs at 4.27 Å that are opposed in this order have a mean cosine of +0.22, and the Pu–Pu pairs at 7.39 Å that are opposed in this order have a mean cosine of +0.22. The gain is under twice what the fit misses its own energies by, so it doesn't show which state is really lower.", "In a classical Monte Carlo (UppASD) the cooled state orders at 5.7 K, against 136 K in mean field. That state isn't the collinear order that was calculated. In one direction its order has next to no stiffness, since its layers or chains are hardly coupled or since couplings cancel, and a lone layer or chain of such spins never quite orders. So the Monte Carlo's figure is only an estimate: the temperature at which the order spreads across the finite sample that was simulated, or across one of its layers. Whether and where the real crystal orders would depend on its anisotropy and on quantum fluctuations, which are left out. The Curie–Weiss temperature is +127 K for these classical spins.", "The remaining notes are on the crystal's structure and ground state.", "The ground state's moments on plutonium are the spins alone, without the orbital moments that spin–orbit coupling brings. The real moments on plutonium, and their order, may be quite different, or they may vanish.", "In its magnetic order, a distortion strains the crystal by up to 0.4%, which is averaged out in the structure that is given.", "The ground state's band edges weren't searched for again with spin–orbit coupling, so its gap with that may be too wide."]}, "run_times": {"this_property": ["r²SCAN single point, 11 runs (28 atoms, 32 k-points, spin-polarised): 47 s to 16 min each on 16 vCPUs (Intel Xeon), summing to 75 min.", "r²SCAN single point, 2 runs (14 atoms, 4×4×4 k-mesh, spin-polarised): 8.0 to 10 min each on 4 vCPUs (Intel Xeon).", "UppASD, classical Heisenberg Monte Carlo temperature scan with the model's ground state (4 spins and 24 couplings per cell, supercells of some thousands of spins): 83 s on 16 vCPUs (Intel Xeon).", "Together these used 22 vCPU-hours."]}}